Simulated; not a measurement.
{"formula": "YAu2Zn2", "space_group": "I4/mmm", "property": "Bader charges", "method": {"name": "r²SCAN, with Bader's analysis of the density", "program": "our DFT code", "known_error": "In our tests on over 100 crystals, our DFT code's and VASP's mean charges of an element differed by 0.01 e in the median, and by about 0.3 e at most, in perchlorates, where our DFT code's match a calculation with all the electrons."}, "notes": ["A Bader charge is not an oxidation state: in a salt it's usually smaller, and in an alloy it also counts how the atoms share the space.", "Our own script averages the atoms' charges, and gives any maximum of the density on a bond between two like atoms of a non-metal or metalloid to those atoms.", "Electrons between the atoms, as in an electride, count as an atom's unless the density has a maximum there.", "The values leave out spin–orbit coupling."], "structure": {"cell": {"a": 3.898, "c": 12.65}, "sites": [["Y", "2a", 0, 0, 0], ["Au", "4e", 0, 0, 0.3908], ["Zn", "4d", 0, 0.5, 0.25]], "relaxed_in": "r²SCAN", "starting_structure": "a calculated one from the Alexandria database"}, "values": {"mean_charges_e": {"Y": 1.85, "Au": -1.26, "Zn": 0.33}, "mean_basin_volumes_Å3": {"Y": 15.6, "Au": 25.9, "Zn": 14.4}}, "ground_state": {"method": "r²SCAN", "program": "our DFT code", "energy_above_hull_meV_per_atom": 16, "magnetic_order": "none"}, "run_times": {"this_property": ["Our DFT code, r²SCAN single point with Bader charges (5 atoms, 972 k-points): 13 s on 4 vCPUs (AMD EPYC)."]}}